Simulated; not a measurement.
{"formula": "ScFe2P2", "space_group": "I4/mmm", "property": "plasma frequency and Fermi velocity", "method": {"name": "r²SCAN", "program": "The DFT code and BoltzTraP2 26.3.1", "known_error": "In our tests on 28 metals, its plasma frequencies missed the measured ones by 13% in the median and were mostly too high, most of all in the magnets Fe and FeSn, at 1.7 and 2.6 times the measured."}, "notes": ["BoltzTraP2 interpolated the bands from 278 irreducible k-points. The sums over the Fermi surface are at 300 K, without spin–orbit coupling. The plasma frequency is Drude's, unscreened. All electrons are taken to have one mean free path λ, which isn't calculated. Correlations that make electrons heavier are left out.", "The remaining notes are on the crystal's structure and ground state.", "r²SCAN puts the magnetic metals Cr, Fe and Co too low in energy beside many of their compounds, so one that has been made can seem unstable, most of all where that element is among its competing phases."], "structure": {"cell": {"a": 3.73, "c": 9.069}, "sites": [["Sc", "2a", 0, 0, 0], ["Fe", "4d", 0, 0.5, 0.25], ["P", "4e", 0, 0, 0.3723]], "relaxed_in": "r²SCAN", "starting_structure": "a calculated one from the Open Quantum Materials Database"}, "values": {"plasma_frequency_eV": 3.87, "rms_fermi_velocity_1e5_m_per_s": 3.84, "resistivity_times_mean_free_path_1e-16_ohm_m2": 14.4, "lowest_plasma_frequency_eV": 3.34, "highest_plasma_frequency_eV": 4.76, "resistivity_times_mean_free_path_along_best_axis_1e-16_ohm_m2": 10.5, "resistivity_times_mean_free_path_along_worst_axis_1e-16_ohm_m2": 17.8}, "ground_state": {"method": "r²SCAN", "program": "dft", "energy_above_hull_meV_per_atom": 25, "magnetic_order": "none"}, "notes_on_the_results": {"notes": ["The plasma frequency is 3.34 eV in the ab plane and 4.76 along c, with a root mean square of 3.87. On their own k-mesh, these sums have 0.49 states per eV and atom at the Fermi level.", "The resistivity times λ is 17.8 × 10⁻¹⁶ Ω m² in the ab plane and 10.5 along c, with a harmonic mean of 14.4."]}, "run_times": {"this_property": ["r²SCAN single point with band energies, 3 runs (5 atoms, 864 k-points): from 9 s (bands at 108 k-points) to 13 s (bands at 320 k-points) on 4 vCPUs (AMD EPYC), summing to 34 s.", "BoltzTraP2, band interpolation and Boltzmann transport, 2 runs (5 atoms, 4 bands): 6 s (108 irreducible k-points) and 6 s (278 irreducible k-points) on 4 vCPUs (AMD EPYC).", "Together these used 3.1 vCPU-minutes."]}}